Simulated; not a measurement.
{"formula": "Ir2Ga", "space_group": "C2/m", "property": "Bader charges", "method": {"name": "r²SCAN, with Bader's analysis of the density", "program": "our DFT code", "known_error": "In our tests on over 100 crystals, our DFT code's and VASP's mean charges of an element differed by 0.01 e in the median, and by about 0.3 e at most, in perchlorates, where our DFT code's match a calculation with all the electrons."}, "notes": ["Sites are numbered by element in the order of the structure's list, and are given only where an element's atoms differ by 0.05 e or more.", "A Bader charge is not an oxidation state: in a salt it's usually smaller, and in an alloy it also counts how the atoms share the space.", "Our own script averages the atoms' charges, and gives any maximum of the density on a bond between two like atoms of a non-metal or metalloid to those atoms.", "Electrons between the atoms, as in an electride, count as an atom's unless the density has a maximum there.", "The values leave out spin–orbit coupling."], "caution": "The crystal's structure or ground state is in some doubt; see the notes after the results.", "structure": {"cell": {"a": 13.17, "b": 2.801, "c": 4.626, "beta": 91.35}, "sites": [["Ir", "2a", 0, 0, 0], ["Ir", "2d", 0, 0.5, 0.5], ["Ir", "4i", 0.1711, 0, 0.3685], ["Ga", "4i", 0.3419, 0, 0.1195]], "relaxed_in": "r²SCAN", "starting_structure": "a calculated one from the Alexandria database"}, "values": {"mean_charges_e": {"Ir": -0.4, "Ga": 0.8}, "charges_of_unlike_sites_e": {"Ir1": -0.43, "Ir2": -0.17, "Ir3": -0.5}, "mean_basin_volumes_Å3": {"Ir": 16.1, "Ga": 10.4}}, "ground_state": {"method": "r²SCAN", "program": "our DFT code", "energy_above_hull_meV_per_atom": 47, "magnetic_order": "none"}, "notes_on_the_results": {"notes": ["The remaining notes are on the crystal's structure and ground state.", "Another structure of this formula, one from Alexandria in space group P2/m, lies 15 meV per atom below the crystal."]}, "run_times": {"this_property": ["Our DFT code, r²SCAN single point with Bader charges (6 atoms, 972 k-points): 34 s on 4 vCPUs (AMD EPYC)."]}}